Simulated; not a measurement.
{"formula": "Mg14FeBi", "space_group": "P-6m2", "property": "electric field gradients and quadrupole couplings", "method": {"name": "r²SCAN", "program": "dft", "known_error": "In our tests on 74 crystals, none a known magnet or with a U, 83 quadrupole couplings lay typically 10% from the measured ones, but small ones can be far off, and in four salts with nearly degenerate d orbitals Fe's Mössbauer splittings were mostly 1.6 to 3 times too large."}, "notes": ["The gradients are for atoms at rest. Vzz is the tensor's principal value of largest size. A coupling is the size of eQVzz/h, for the isotope's tabulated quadrupole moment Q (Stone, IAEA, INDC(NDS)-0833, 2021, and for Bi arXiv:2503.19488). A site's number counts its element's sites in the structure's order. The gradients are calculated with harder PAW data than usual, which can change the gradients at elements other than Bi by about a tenth.", "Spin–orbit coupling is left out, which can move the gradients at and beside Bi. In our tests it moved some heavy elements' by next to nothing, and Bi's in Bi₂Se₃ by over half.", "The remaining notes are on the crystal's structure and ground state.", "r²SCAN puts the magnetic metals Cr, Fe and Co too low in energy beside many of their compounds, so one that has been made can seem unstable, most of all where that element is among its competing phases.", "r²SCAN can give a metal moments that are too large, or that the real one lacks, and can choose the wrong order."], "caution": "Some of these results are doubtful; see the notes after them.", "structure": {"cell": {"a": 6.312, "c": 10.237}, "sites": [["Mg", "2g", 0, 0, 0.2508], ["Mg", "3j", 0.8348, 0.1652, 0], ["Mg", "3k", 0.833, 0.167, 0.5], ["Mg", "6n", 0.4988, 0.5012, 0.2385], ["Fe", "1c", "1/3", "2/3", 0], ["Bi", "1d", "1/3", "2/3", 0.5]], "relaxed_in": "r²SCAN", "starting_structure": "a calculated one from the Alexandria database"}, "values": {"sites": {"Mg1": {"Vzz_1e21_V_per_m2": 0.09, "asymmetry": 0.15, "isotope": "25Mg", "quadrupole_coupling_size_MHz": 0.411, "highest_NQR_line_MHz": 0.123}, "Mg2": {"Vzz_1e21_V_per_m2": -0.52, "asymmetry": 0.28, "isotope": "25Mg", "quadrupole_coupling_size_MHz": 2.5, "highest_NQR_line_MHz": 0.739}, "Mg3": {"Vzz_1e21_V_per_m2": 0.85, "asymmetry": 0.1, "isotope": "25Mg", "quadrupole_coupling_size_MHz": 4.1, "highest_NQR_line_MHz": 1.23}, "Mg4": {"Vzz_1e21_V_per_m2": 0.62, "asymmetry": 0.27, "isotope": "25Mg", "quadrupole_coupling_size_MHz": 2.97, "highest_NQR_line_MHz": 0.88}, "Fe": {"Vzz_1e21_V_per_m2": -1.27, "asymmetry": 0.2}, "Bi": {"Vzz_1e21_V_per_m2": 8.76, "asymmetry": 0.05, "Vzz_axis": "along c", "isotope": "209Bi", "quadrupole_coupling_size_MHz": 89.4, "highest_NQR_line_MHz": 14.9}}}, "ground_state": {"method": "r²SCAN", "program": "dft", "energy_above_hull_meV_per_atom": 106, "magnetic_order": "ferromagnetic", "kind_of_order_is_decided_in_this_method": false}, "notes_on_the_results": {"notes": ["At Bi, a coarser mesh of k-points changes the gradient by 15%.", "By Löwdin's projections, Bi's p orbital along the axis of Vzz holds 1.56 electrons, and the two across it 1.57 each on average. These counts move charge from anions to cations, so they compare only between sites with like neighbours, and to about 0.03 electron. In our tests an imbalance of under 0.2 electron followed the gradient poorly.", "At Mg1, Mg2, Mg3, Mg4 and Fe, a coarser mesh of k-points may change the gradient by up to a quarter, or by 0.04 × 10²¹ V/m² where it is small.", "The gradients are those of the magnetic state, whose order, uneven filling of the orbitals or slight distortion can give a site a gradient or an asymmetry that the structure's symmetry forbids. Where it makes a site's atoms differ, the largest is given. Vzz runs from +0.81 to +0.85 at Mg3. An NQR line leaves out the hyperfine field of that order, which would split it.", "The remaining notes are on the crystal's structure and ground state.", "The magnetic order is undecided, since an order that lay near or below parallel spins in rougher runs has no final run on this structure.", "A distortion to a lower symmetry strains the crystal by up to 0.3% and shifts atoms by up to 0.02 Å, which is averaged out in the structure that is given."]}, "run_times": {"this_property": ["r²SCAN single point with electric field gradients, 2 runs (32 atoms, spin-polarised, 800 eV cutoff): 10 min (90 k-points) and 15 min (144 k-points) on 16 vCPUs (Intel Xeon).", "r²SCAN single point (32 atoms, 320 k-points, spin-polarised): 18 min on 16 vCPUs (Intel Xeon).", "Together these used 11 vCPU-hours."]}}